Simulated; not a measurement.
{"formula": "La2Pt4ZnAl3", "space_group": "P-4m2", "property": "optical response and colour of a metal", "method": {"name": "r²SCAN", "program": "dft", "known_error": "In our tests on 21 metals, its reflectance near 633 nm missed the measured one by 4 percentage points in the median, but by 19 to 28 in copper, TiN and AuAl₂, and in an earlier test by 38 in VN."}, "notes": ["The spectrum is that of independent particles, without local fields or spin–orbit coupling. The free electrons' damping isn't calculated, but taken as 0.1 eV. The transitions between bands are smeared by 0.1 eV, and their lifetimes, which would smooth peaks and dips, are left out.", "A reflectance is a flat surface's at normal incidence, and the colour is that of its mirror reflection in daylight. They and ε are means over polarisations. The film is free-standing and has that mean ε, and the sunlight is AM1.5G. The sphere is far smaller than the wavelength, and a value for a range is a mean over photon energy. The dip is the lowest clear local minimum from 390 to 750 nm, and its place is only rough.", "r²SCAN misplaces the f levels of La, so the transitions from or to them are unreliable.", "The lowest plasmon is taken as the first energy at which ε₁ rises through zero with an ε₂ under 2, or under 5 if that zero is sharp. The strongest peak of energy loss can lie far higher. Over 8 eV ε₁ often grazes zero, so the plasmon can be many eV wide, and another zero could have counted. Its energy hasn't been tested against measurement."], "values": {"unscreened_plasma_energy_of_free_electrons_eV": 4.42, "least_unscreened_plasma_energy_over_polarisations_eV": 2.82, "polarisation_of_plasmon_and_onset": "across c", "lowest_plasmon_eV": 12.42, "interband_onset_eV": null, "reflectance_percent": {"450 nm": 46, "550 nm": 51, "633 nm": 59, "650 nm": 60}, "permittivity_at_633_nm": {"ε1": -6.6, "ε2": 13}, "dip_in_reflectance": {"wavelength_nm": 420, "reflectance_percent": 37}, "interband_ε2": {"0.5 eV": 78, "0.75 eV": 44, "1 eV": 33, "1.25 eV": 17, "1.5 eV": 18, "2 eV": 12, "3 eV": 8.3, "5 eV": 7.2}, "plasmonic_quality_−ε1/ε2_at_633_nm": 0.51, "colour_CIELAB": {"L*": 78, "a*": 1, "b*": 7, "C*": 7}, "sunlight_absorbed_by_an_opaque_piece_percent": 37, "daylight_through_a_10_nm_film_percent": 35, "width_of_hyperbolic_range_eV": 0.0, "absorption_of_a_small_sphere_in_water_um2_per_um3": {"400 to 700 nm": 24, "700 to 1350 nm": 6.0}, "mean_interband_ε2_from_800_to_2500_nm": 34}, "structure": {"cell": {"a": 4.368, "c": 10.216}, "sites": [["La", "2g", 0, 0.5, 0.2508], ["Pt", "1a", 0, 0, 0], ["Pt", "1b", 0.5, 0.5, 0], ["Pt", "2g", 0, 0.5, 0.6335], ["Zn", "1c", 0.5, 0.5, 0.5], ["Al", "1d", 0, 0, 0.5], ["Al", "2g", 0, 0.5, 0.8782]], "relaxed_in": "r²SCAN", "starting_structure": "a calculated one from the Alexandria database"}, "ground_state": {"method": "r²SCAN", "program": "dft", "energy_above_hull_meV_per_atom": 15, "magnetic_order": "none"}, "notes_on_the_results": {"notes": ["The free electrons' plasma energy is 4.42 eV (5.0 across c and 2.8 along c). The plasmon is given for light polarised across c, where the crystal conducts best. That polarisation's ε₁ first rises through zero at 4.27 eV, but with an ε₂ of 6.7 that is too damped to count as a plasmon. The lowest zero that is sharp, or has little loss, is the plasmon at 12.42 eV.", "For light polarised across c, the ε₂ of the transitions between bands is already over 1 at 0.3 eV, the lowest energy that is looked at, so no onset is given. A clear window, in which it stays under 1 just above the plasmon, is looked for only where the plasmon lies under 5 eV.", "At 633 nm, depending on the polarisation, it reflects 56% across c and 64% along c, a contrast of 8 points.", "Between 0.5 and 5 eV, a small sphere of it in water absorbs with its most prominent peak at 2.80 eV, where its cross-section for each volume is 35 μm² per μm³ and ε is 0.00 + 5.6i for the polarisation that absorbs most. By 5 eV that cross-section has risen further, to 65. The sphere's plasmon needs ε₁ near −3.5 and a small ε₂.", "From 2.81 eV to 4.15 eV, ε₁ is negative for one polarisation and positive for another, and that is the widest of several such stretches. But to count as hyperbolic it has to be larger in size than ε₂ in both, and no such range is 0.05 eV wide. Within that stretch it comes nearest at 2.87 eV, where ε is −1.8 + 8.7i across c and 1.2 + 5.5i along c."]}, "run_times": {"this_property": ["r²SCAN single point with independent-particle optics (10 atoms, 294 k-points, 147-point k-mesh for the optics, 164 bands, k·p interpolation between the k-points): 1.8 min on 4 vCPUs (AMD EPYC)."]}}